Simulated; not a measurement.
{"formula": "KPbRhCl6", "space_group": "P-31c", "property": "electric field gradients and quadrupole couplings", "method": {"name": "r²SCAN+rVV10", "program": "dft", "known_error": "In our tests on 74 crystals, 83 quadrupole couplings of various elements lay typically 10% from the measured ones, and within 25% four times in five, though small ones can be far off."}, "notes": ["The gradients are for atoms at rest. Vzz is the tensor's principal value of largest size. A coupling is the size of eQVzz/h, for the isotope's tabulated quadrupole moment Q (Stone, IAEA, INDC(NDS)-0833, 2021).", "Spin–orbit coupling is left out, which can move the gradients at and beside Pb. In our tests it moved some heavy elements' by next to nothing, and Bi's in Bi₂Se₃ by over half.", "We haven't compared a gradient at Pb with measurement, so the known error doesn't cover it.", "The remaining notes are on the crystal's structure and ground state.", "In our tests on compounds of Rh, Ir, Pd, Pt or Au with oxygen or a halogen, the gap in r²SCAN+rVV10 was typically 30 to 50% narrower than HSE06's, which may itself be too wide."], "structure": {"cell": {"a": 6.994, "c": 12.025}, "sites": [["K", "2b", 0, 0, 0], ["Pb", "2c", "1/3", "2/3", 0.25], ["Rh", "2d", "2/3", "1/3", 0.25], ["Cl", "12i", 0.0584, 0.3974, 0.6349]], "relaxed_in": "r²SCAN+rVV10", "starting_structure": "a calculated one from the Alexandria database"}, "values": {"sites": {"K": {"Vzz_1e21_V_per_m2": 0.09, "asymmetry": 0.0, "isotope": "39K", "quadrupole_coupling_size_MHz": 0.131, "highest_NQR_line_MHz": 0.065}, "Pb": {"Vzz_1e21_V_per_m2": 15.1, "asymmetry": 0.0}, "Rh": {"Vzz_1e21_V_per_m2": 0.69, "asymmetry": 0.0}, "Cl": {"Vzz_1e21_V_per_m2": 17.0, "asymmetry": 0.49, "Vzz_axis": "towards a neighbouring Rh", "isotope": "35Cl", "quadrupole_coupling_size_MHz": 33.6, "highest_NQR_line_MHz": 17.5}}}, "ground_state": {"method": "r²SCAN+rVV10", "program": "dft", "energy_above_hull_meV_per_atom": 66, "magnetic_order": "none"}, "notes_on_the_results": {"notes": ["By Löwdin's projections, Cl's p orbital along the axis of Vzz holds 1.63 electrons, and the two across it 1.91 each on average. These counts move charge from anions to cations, so they compare only between sites with like neighbours, and to about 0.03 electron. In our tests such counts followed large changes of a gradient, but not always those of about 10%."]}, "run_times": {"this_property": ["r²SCAN+rVV10 single point with electric field gradients (18 atoms, 75 k-points): 36 s on 4 vCPUs (Intel Xeon).", "r²SCAN+rVV10 single point (18 atoms, 75 k-points): 42 s on 4 vCPUs (Intel Xeon).", "Together these used 5.2 vCPU-minutes."]}}